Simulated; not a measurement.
{"material": "amorphous SiO₂/largely crystalline HfO₂ with an oxide layer of 75% Ac and 25% Ga", "family": "dipole layers between amorphous silica and largely crystalline hafnia", "design": {"dopant": "Ac", "codopant": "Ga", "share": 25}, "added_cations_1e14_per_cm2": {"Ac": 5.44, "Ga": 1.81}, "method": "Learned potentials made this structure. NEP89 quenched the two films, and PET-MAD relaxed them, and then, with every mass set to 25 u, melted the middle of the stack at 5000 K, held it at 3200 K for 4.5 ps, cooled it to 1400 K in 9 ps and then to 100 K, and relaxed it. r²SCAN at 500 eV (PAW, Γ point, dipole correction) then relaxed it for up to 12 steps, towards 0.12 eV/Å. Atoms tagged 0 stayed where the potentials put them, and those tagged 2 moved as one body. The undoped stacks' and crystalline oxides' values were calculated beforehand in the DFT code, with the same PAW files. A threshold shift is the vacuum step of a blank, which is the same stack with a layer of HfO₂, less this stack's.", "check_against_measurements": "This method missed its check: for six elements, differences between mean shifts were 0.32 V off, where 0.25 was allowed and predicting no change gives 0.44. That supports a large change's direction, and not its size. The other quantities are unchecked. No measured shift was compared for Ac. No measured shift was compared for Ga.", "limits": "There is no silicon channel, gate metal or fixed charge, and the layer was put at the interface by hand. The potentials have no explicit long-range electrostatics. PET-MAD's energies favour large dipoles more than r²SCAN's do, so it probably exaggerates differences between layers. The slab's free faces can set its gap. The melt's height is fixed by an assumed volume for each oxide, which the added thickness mostly repeats.", "note": "This is one small glass. Its step scatters from glass to glass by 0.6 to 1.2 V, depending on the layer, so only the mean of many is a prediction. A state's shares are as the DFT code divides it among the atoms, and another division would give other shares.", "zero_of_the_shifts": "The blank only adds HfO₂ to HfO₂, which should shift nothing, yet its vacuum step lies 0.26 ± 0.05 V from that of the stack with no layer, for an unknown cause. So the zero of these shifts is unsure by about that much, and those from the blank were mostly more negative than the measured ones.", "threshold_shift_of_all_cells_V": {"mean": -0.491, "standard_error": 0.072, "cells": 126, "mean_from_the_stack_with_no_layer": -0.238}, "r2SCAN": {"vacuum_step_hafnia_less_silica_eV": -0.865, "slab_gap_eV": 3.715, "highest_filled_state_shares": {"O": 0.87, "Si": 0.0, "Hf": 0.01, "Ac": 0.11, "Ga": 0.0}, "lowest_empty_state_shares": {"O": 0.39, "Si": 0.0, "Hf": 0.6, "Ac": 0.0, "Ga": 0.0}, "threshold_shift_V": -0.926, "largest_force_left_eV_per_angstrom": 0.087, "dopants": {"Ac": {"effective_coordination_number": 5.75, "oxygen_bond_angstrom": 2.573, "share_of_its_oxygens_on_Si": 0.56, "share_of_its_oxygens_on_Hf": 0.37}, "Ga": {"effective_coordination_number": 3.92, "oxygen_bond_angstrom": 1.868, "share_of_its_oxygens_on_Si": 0.38, "share_of_its_oxygens_on_Hf": 0.5}}, "Si_O_Si_bridges": 42, "oxygens_on_one_Si": 12, "O_O_bonds": 0}, "structure_from_the_learned_potentials": {"cell_angstrom": [10.5, 10.5, 29.0], "elements": "O O Si O Si O Si O O O O Si O Si O O Si O O O O O O Si O O O O Si O O O Si Si Si O O Si O O Si O Si O O Si Si O O Si O Si Si O Si Si O O O O O O O O O O O Si O O Si Si Hf O O Hf O Hf Hf O O O O O O Hf O Hf O O O O O Hf Hf O Hf Hf O O Hf Hf O O Hf Hf Hf O O Hf O Hf O O O O O O Hf Hf O O O Hf O Hf O O O O O O O O O O O O Hf O O O Hf Hf Ac O O O O Ac O Ga O O O Ga O Ac O Ac Ac O O Ac", "tags": "11100011000100101010111111001111011110100100110001010000101110011011010122222211221222221121222212211121121121211122221212121121112111112112112111111111111111111111", "positions_angstrom": [[9.054, 2.432, 12.003], [3.414, 6.203, 9.509], [9.593, 6.799, 10.138], [10.055, 2.446, 8.824], [4.059, 4.326, 5.874], [10.076, 6.903, 7.666], [4.31, 5.227, 10.542], [6.828, 1.233, 12.482], [9.13, 8.247, 5.787], [6.52, 6.773, 7.629], [8.006, 0.011, 5.719], [4.494, 9.239, 10.352], [5.602, 4.932, 5.808], [1.937, 6.441, 5.566], [0.616, 7.455, 9.654], [5.473, 0.71, 6.457], [5.966, 5.406, 13.017], [7.048, 4.171, 7.861], [9.886, 3.974, 18.699], [9.766, 10.467, 7.572], [9.021, 0.449, 10.104], [5.706, 8.165, 9.865], [4.901, 0.078, 9.485], [4.042, 1.4, 9.132], [5.764, 4.964, 9.895], [9.637, 7.23, 11.738], [3.003, 5.303, 5.028], [2.064, 6.485, 7.191], [9.629, 0.987, 11.55], [6.789, 3.954, 12.7], [1.222, 4.491, 8.567], [4.534, 5.399, 12.121], [3.913, 1.186, 6.301], [9.749, 7.117, 13.489], [0.095, 3.856, 9.553], [5.139, 2.56, 8.844], [3.339, 3.98, 10.064], [9.46, 9.825, 6.082], [9.611, 5.154, 9.898], [7.665, 1.368, 7.914], [1.809, 9.397, 5.824], [8.223, 7.59, 9.554], [6.841, 5.403, 6.806], [6.835, 9.361, 7.833], [9.448, 10.323, 12.634], [1.895, 2.218, 11.324], [6.793, 7.977, 8.688], [0.389, 10.054, 5.298], [3.007, 0.001, 5.591], [6.328, 3.598, 9.202], [3.948, 2.685, 5.582], [2.791, 4.85, 8.732], [1.074, 7.456, 8.027], [0.328, 6.162, 5.261], [9.141, 1.09, 8.588], [9.542, 6.713, 6.139], [4.78, 9.37, 11.926], [3.537, 4.511, 7.355], [4.058, 1.753, 15.04], [7.264, 2.899, 10.305], [0.921, 3.442, 10.89], [3.166, 1.264, 7.746], [1.465, 8.93, 7.386], [2.529, 2.338, 12.802], [2.98, 8.848, 10.094], [2.218, 7.992, 5.062], [0.766, 0.994, 11.375], [7.384, 2.618, 11.925], [8.254, 5.712, 6.026], [2.953, 1.535, 10.32], [6.946, 0.243, 6.963], [2.664, 1.442, 14.192], [9.698, 8.764, 23.534], [2.694, 2.267, 21.966], [7.943, 4.671, 23.961], [7.946, 0.857, 22.446], [9.692, 2.269, 21.963], [4.445, 0.857, 22.449], [4.406, 5.03, 18.542], [7.928, 1.073, 20.214], [2.694, 7.514, 21.949], [0.946, 9.909, 23.966], [2.79, 9.238, 18.217], [7.949, 9.913, 23.967], [9.696, 4.987, 22.147], [6.196, 8.766, 23.538], [6.194, 10.241, 22.157], [0.947, 6.102, 22.429], [4.511, 3.599, 19.984], [7.902, 3.597, 20.098], [4.442, 9.912, 23.972], [9.66, 9.166, 18.296], [9.701, 7.515, 21.947], [2.696, 3.52, 23.547], [6.195, 3.523, 23.542], [7.943, 2.227, 23.918], [2.817, 2.398, 19.877], [9.694, 3.521, 23.545], [9.697, 10.241, 22.151], [7.987, 5.19, 16.539], [4.516, 10.281, 18.65], [8.007, 5.084, 18.625], [4.447, 2.225, 23.923], [6.672, 6.814, 12.76], [6.159, 7.706, 19.816], [0.946, 0.856, 22.445], [9.548, 2.348, 19.828], [0.971, 6.393, 20.227], [0.945, 7.466, 23.905], [9.66, 7.817, 19.844], [0.946, 4.665, 23.963], [0.855, 5.352, 18.286], [4.596, 8.147, 15.525], [7.848, 8.862, 19.94], [6.196, 4.988, 22.141], [7.948, 7.472, 23.9], [6.191, 2.268, 21.962], [2.697, 4.985, 22.149], [2.684, 7.749, 19.812], [7.946, 6.106, 22.427], [2.728, 6.497, 18.124], [4.447, 4.669, 23.963], [7.88, 6.351, 20.272], [2.695, 8.763, 23.537], [0.974, 1.37, 20.137], [7.878, 10.277, 18.337], [0.941, 2.222, 23.92], [4.371, 6.342, 20.255], [6.086, 6.349, 18.249], [6.138, 1.129, 18.247], [6.198, 7.518, 21.948], [4.456, 8.888, 20.114], [2.214, 3.992, 18.941], [2.99, 1.379, 18.052], [9.64, 1.162, 18.185], [1.614, 2.09, 15.328], [4.449, 7.472, 23.9], [8.646, 8.16, 14.106], [6.237, 2.476, 19.793], [2.695, 10.24, 22.153], [9.594, 6.509, 18.335], [4.444, 1.058, 20.277], [4.446, 6.104, 22.428], [0.823, 10.299, 18.401], [9.706, 0.627, 15.176], [2.273, 10.405, 13.855], [8.84, 2.897, 15.345], [0.938, 9.992, 16.465], [0.607, 5.154, 16.355], [2.4, 8.11, 15.794], [5.711, 5.275, 14.618], [3.018, 2.494, 16.501], [6.079, 9.052, 18.138], [0.786, 7.667, 13.741], [7.898, 10.164, 16.344], [9.531, 4.629, 15.523], [3.989, 3.988, 16.847], [7.139, 9.115, 12.215], [0.972, 8.94, 19.982], [6.358, 3.244, 15.703], [6.729, 7.45, 15.825], [9.487, 5.617, 13.967], [6.296, 3.846, 18.195], [1.562, 9.09, 11.902]]}, "structure_after_r2SCAN": {"cell_angstrom": [10.5, 10.5, 29.0], "elements": "O O Si O Si O Si O O O O Si O Si O O Si O O O O O O Si O O O O Si O O O Si Si Si O O Si O O Si O Si O O Si Si O O Si O Si Si O Si Si O O O O O O O O O O O Si O O Si Si Hf O O Hf O Hf Hf O O O O O O Hf O Hf O O O O O Hf Hf O Hf Hf O O Hf Hf O O Hf Hf Hf O O Hf O Hf O O O O O O Hf Hf O O O Hf O Hf O O O O O O O O O O O O Hf O O O Hf Hf Ac O O O O Ac O Ga O O O Ga O Ac O Ac Ac O O Ac", "tags": "11100011000100101010111111001111011110100100110001010000101110011011010122222211221222221121222212211121121121211122221212121121112111112112112111111111111111111111", "positions_angstrom": [[8.993, 2.315, 11.939], [3.358, 6.14, 9.535], [9.547, 6.744, 10.055], [10.055, 2.446, 8.824], [4.059, 4.326, 5.874], [10.076, 6.903, 7.666], [4.256, 5.129, 10.512], [6.677, 1.253, 12.519], [9.13, 8.247, 5.787], [6.52, 6.773, 7.629], [8.006, 0.011, 5.719], [4.387, 9.171, 10.176], [5.602, 4.932, 5.808], [1.937, 6.441, 5.566], [0.595, 7.393, 9.642], [5.473, 0.71, 6.457], [5.82, 5.268, 12.999], [7.048, 4.171, 7.861], [9.743, 3.403, 18.355], [9.766, 10.467, 7.572], [8.94, 0.39, 10.038], [5.706, 8.164, 9.857], [4.905, 0.077, 9.493], [4.023, 1.384, 9.138], [5.727, 4.914, 9.892], [9.496, 7.105, 11.632], [3.003, 5.303, 5.028], [2.064, 6.485, 7.191], [9.546, 0.86, 11.491], [6.74, 3.919, 12.599], [1.19, 4.47, 8.535], [4.408, 5.283, 12.091], [3.913, 1.186, 6.301], [9.671, 6.924, 13.328], [0.08, 3.834, 9.544], [5.13, 2.53, 8.806], [3.315, 3.888, 9.983], [9.46, 9.825, 6.082], [9.568, 5.104, 9.822], [7.665, 1.368, 7.914], [1.809, 9.397, 5.824], [8.213, 7.569, 9.478], [6.841, 5.403, 6.806], [6.835, 9.361, 7.833], [9.265, 10.176, 12.511], [1.792, 2.092, 11.289], [6.793, 7.977, 8.688], [0.389, 10.054, 5.298], [3.007, 0.001, 5.591], [6.312, 3.565, 9.18], [3.948, 2.685, 5.582], [2.752, 4.812, 8.712], [1.074, 7.456, 8.027], [0.328, 6.162, 5.261], [9.141, 1.09, 8.588], [9.542, 6.713, 6.139], [4.398, 9.195, 11.785], [3.537, 4.511, 7.355], [3.922, 1.369, 14.861], [7.241, 2.838, 10.264], [0.895, 3.384, 10.872], [3.166, 1.264, 7.746], [1.465, 8.93, 7.386], [2.414, 2.219, 12.762], [2.944, 8.79, 9.658], [2.218, 7.992, 5.062], [0.678, 0.868, 11.294], [7.344, 2.559, 11.884], [8.254, 5.712, 6.026], [2.904, 1.464, 10.303], [6.946, 0.243, 6.963], [2.508, 1.186, 14.053], [9.565, 8.148, 23.205], [2.561, 1.651, 21.636], [7.81, 4.055, 23.632], [7.814, 0.24, 22.117], [9.559, 1.653, 21.633], [4.312, 0.24, 22.12], [4.376, 4.499, 18.226], [7.819, 0.496, 19.896], [2.562, 6.898, 21.62], [0.813, 9.292, 23.637], [2.635, 8.642, 17.982], [7.816, 9.297, 23.638], [9.563, 4.371, 21.817], [6.064, 8.149, 23.209], [6.062, 9.625, 21.828], [0.815, 5.486, 22.1], [4.355, 3.01, 19.63], [7.782, 2.997, 19.771], [4.31, 9.296, 23.642], [9.533, 8.605, 18.029], [9.568, 6.899, 21.617], [2.564, 2.904, 23.218], [6.062, 2.907, 23.213], [7.811, 1.611, 23.589], [2.7, 1.79, 19.55], [9.561, 2.905, 23.215], [9.564, 9.625, 21.821], [7.869, 4.714, 16.25], [4.41, 9.664, 18.285], [7.901, 4.508, 18.291], [4.314, 1.609, 23.593], [6.464, 6.724, 12.866], [6.067, 7.139, 19.52], [0.813, 0.24, 22.115], [9.432, 1.781, 19.491], [0.861, 5.757, 19.918], [0.813, 6.85, 23.576], [9.535, 7.229, 19.538], [0.813, 4.049, 23.633], [0.734, 4.761, 17.947], [4.498, 7.995, 15.494], [7.751, 8.281, 19.699], [6.063, 4.372, 21.812], [7.816, 6.856, 23.571], [6.058, 1.651, 21.633], [2.565, 4.369, 21.819], [2.567, 7.146, 19.506], [7.814, 5.489, 22.098], [2.615, 5.896, 17.837], [4.314, 4.053, 23.634], [7.759, 5.75, 19.965], [2.563, 8.147, 23.208], [0.85, 0.752, 19.842], [7.772, 9.732, 18.062], [0.809, 1.606, 23.59], [4.253, 5.745, 19.96], [5.983, 5.81, 17.958], [6.002, 0.558, 17.95], [6.065, 6.902, 21.619], [4.346, 8.286, 19.78], [1.98, 3.253, 18.488], [2.92, 0.77, 17.76], [9.546, 0.611, 17.858], [1.463, 1.75, 15.229], [4.317, 6.855, 23.571], [8.622, 7.989, 13.981], [6.102, 1.896, 19.459], [2.563, 9.623, 21.824], [9.485, 5.94, 18.037], [4.314, 0.437, 19.956], [4.314, 5.488, 22.098], [0.715, 9.702, 18.151], [9.692, 0.217, 15.023], [2.03, 10.216, 13.635], [8.727, 2.515, 14.978], [0.859, 9.419, 16.236], [0.487, 4.719, 16.02], [2.301, 7.518, 15.602], [5.494, 4.99, 14.548], [2.882, 2.065, 16.377], [6.041, 8.483, 17.892], [0.736, 7.389, 13.529], [7.747, 9.701, 16.096], [9.391, 4.238, 15.183], [3.894, 3.541, 16.557], [6.934, 9.055, 12.311], [0.842, 8.317, 19.717], [6.222, 2.792, 15.31], [6.661, 7.113, 15.631], [9.337, 5.418, 13.762], [6.186, 3.29, 17.89], [1.676, 8.868, 11.722]]}, "run_times": ["melt and quench of 2 cells with the learned potential PET-MAD, 64 runs (164 atoms): 3,773 to 7,438 s each on 4 vCPUs (AMD EPYC).", "r²SCAN relaxation, 128 runs (164 atoms): 340 to 8,489 s each on 16 vCPUs (AMD EPYC, Intel Xeon).", "HSE06 single point, 4 runs (164 atoms): 819 to 1,460 s each on 16 vCPUs (AMD EPYC)."]}